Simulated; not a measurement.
{"material": "amorphous Si₇₂B₂₈ oxide", "family": "silicate glasses and oxynitrides", "design": {"base": "Si", "second": "B", "second_percent": 28, "third": null, "third_percent": 0, "fourth": null, "fourth_percent": 0, "nitrogen": 0}, "nominal_atomic_percent": {"B": 9.79, "O": 65.03, "Si": 25.17}, "method": "One cell of this glass, which learned potentials quenched from the melt and DFT then relaxed. One cell's values scatter about the glass's. Springs kept the hot anions from pairing. So fast a quench leaves more disorder than a real glass has, and the composition may really crystallise or unmix. VASP then calculated the cells in r²SCAN+rVV10 at one k-point, without spin. A learned potential proposes how the ions follow a strain or a field, and directions in which it slides are pinned. That can leave one cell's modulus a fifth too high. The moduli are Voigt's averages, an upper bound. Neighbours are counted within 1.32 times the cation's usual distance to its three nearest anions, and their means are over the cations. The mean bond length averages each kind of bond's median. The formation energy is from the elements' crystals and molecules, with no correction. The electrons' responses are plain r²SCAN's. The spectrum is of independent electrons on a finer mesh, with the empty bands raised by HSE06's shift. Tauc's line is fitted where α is 30,000 to 200,000 per cm, and no gap is given where it ends well below the cells' lowest transitions. The index is at 633 nm, from ε∞ in a finite field, with that spectrum's dispersion.", "check_against_measurements": {"summary": "Against measurements on dense films and bulk glasses of oxides and oxynitrides, this method's mean error, and its root-mean-square error in a change, were: density 1% low and 5% (45 cases); Young's modulus 18% low and 21% (29 cases); index 1% high and 3% (34 cases); dielectric constant κ 3% low and 37% (76 cases); Tauc gap 13% low and 23% (31 cases, and 1 with no value). Over amorphous materials of all sorts, they were 1% high and 2% for 50 bond lengths, and 1% high and 13% for 53 coordination numbers. No formation energy or thermal conductivity was compared.", "properties": {"density": {"bar": "met", "least_change_taken_as_resolved": "12%"}, "Young's modulus": {"bar": "missed, with an error in a change of 21% (23% among films), against a bar of 11% and 64% for predicting no change", "least_change_taken_as_resolved": "26%"}, "refractive index": {"bar": "missed, with an error in a change of 4.1% among films, against a bar of 3.5% and 19% for predicting no change", "least_change_taken_as_resolved": "7%"}, "dielectric constant κ": {"bar": "missed, with an error in a change of 37% (45% among films), against a bar of 15% and 90% for predicting no change", "least_change_taken_as_resolved": "57%"}, "Tauc gap": {"bar": "missed, with an error in a change of 23%, against a bar of 9% and 39% for predicting no change", "least_change_taken_as_resolved": "26%"}, "mean bond length": {"bar": "missed, with an error in a change of 2.7% among films, against a bar of 2% and 22% for predicting no change", "least_change_taken_as_resolved": "4%"}, "mean coordination number": {"bar": "missed, with an error in a change of 13% (15% among films), against a bar of 10% and 69% for predicting no change", "least_change_taken_as_resolved": "17%"}}}, "atoms_in_the_cell": {"B": 10, "O": 67, "Si": 26}, "density_g_per_cm3": 2.079, "youngs_modulus_gpa": 44.703, "mean_coordination": 3.722, "mean_bond_length_angstrom": 1.563, "formation_energy_ev_per_atom": -2.865, "bulk_modulus_gpa": 35.681, "shear_modulus_gpa": 17.311, "failures": [], "structure_from_the_learned_potential": {"cubic_cell_side_angstrom": 11.498, "positions_angstrom": {"B": [[7.084, 5.828, 4.457], [0.911, 9.475, 2.237], [1.586, 9.314, 6.709], [9.011, 1.624, 9.47], [3.165, 5.049, 10.154], [7.477, 8.955, 1.047], [2.441, 3.741, 0.567], [6.313, 9.173, 4.885], [2.181, 0.736, 10.465], [6.137, 2.581, 1.835]], "O": [[0.566, 2.762, 9.066], [3.877, 8.222, 11.378], [6.031, 6.498, 0.215], [2.813, 3.058, 1.685], [0.381, 10.303, 1.29], [0.914, 0.251, 10.693], [7.744, 6.792, 9.751], [9.76, 9.891, 8.069], [6.046, 5.921, 3.589], [1.323, 3.402, 4.401], [8.721, 1.057, 1.232], [2.262, 10.154, 7.54], [9.918, 11.436, 5.945], [9.364, 11.251, 3.41], [8.037, 1.522, 4.887], [5.094, 1.883, 1.299], [9.46, 7.045, 5.802], [8.191, 10.036, 1.405], [1.476, 9.206, 10.664], [3.117, 0.596, 2.62], [4.245, 5.608, 9.539], [1.751, 5.613, 5.847], [6.105, 8.959, 1.076], [8.59, 5.391, 0.204], [7.785, 9.39, 9.719], [3.012, 1.059, 11.494], [10.295, 6.974, 3.338], [9.839, 3.434, 1.023], [1.941, 4.958, 9.525], [5.411, 1.146, 5.116], [6.929, 6.358, 5.727], [6.838, 0.199, 2.99], [4.395, 0.078, 7.32], [8.199, 7.867, 0.668], [10.834, 4.968, 4.957], [10.809, 4.733, 10.339], [2.154, 8.214, 6.149], [8.319, 5.384, 4.064], [9.663, 2.094, 8.352], [3.63, 6.695, 4.525], [1.396, 0.805, 4.679], [0.031, 0.311, 7.977], [6.278, 2.719, 3.204], [1.599, 10.006, 3.297], [3.49, 10.828, 4.901], [3.339, 4.568, 11.433], [3.787, 10.164, 9.626], [5.55, 7.857, 8.85], [4.353, 7.21, 2.122], [2.913, 7.775, 9.026], [10.566, 1.912, 4.283], [7.107, 3.076, 1.013], [1.147, 5.776, 3.234], [2.639, 0.851, 9.164], [5.427, 8.531, 4.087], [0.283, 9.61, 6.42], [5.932, 10.184, 5.704], [10.378, 9.987, 10.602], [0.793, 8.12, 2.084], [4.001, 6.523, 7.057], [11.096, 5.886, 1.116], [7.619, 8.747, 4.952], [1.223, 3.463, 0.02], [7.743, 8.138, 7.49], [8.627, 2.488, 10.445], [0.216, 2.432, 6.533], [8.731, 0.3, 9.636]], "Si": [[2.99, 8.871, 10.207], [0.931, 4.952, 4.617], [0.727, 4.005, 10.062], [0.37, 10.295, 11.168], [0.099, 6.711, 2.414], [7.615, 6.593, 11.348], [8.561, 2.519, 0.572], [7.163, 8.07, 8.963], [9.731, 6.058, 4.543], [9.47, 0.782, 4.654], [5.093, 7.705, 0.79], [2.865, 6.786, 5.931], [8.26, 11.382, 2.239], [10.764, 10.681, 7.086], [3.276, 11.082, 8.377], [3.507, 1.614, 1.437], [0.513, 2.129, 4.97], [7.968, 7.587, 6.035], [4.769, 11.306, 5.766], [9.17, 10.253, 9.531], [2.376, 11.327, 3.838], [4.885, 7.073, 3.624], [6.627, 1.407, 4.089], [4.228, 6.926, 8.596], [10.115, 4.878, 0.316], [11.238, 1.911, 7.977]]}}, "structure_relaxed_by_dft": {"cubic_cell_side_angstrom": 11.512, "positions_angstrom": {"B": [[7.089, 5.849, 4.445], [0.909, 9.48, 2.243], [1.601, 9.325, 6.719], [9.028, 1.62, 9.481], [3.166, 5.056, 10.177], [7.486, 8.97, 1.041], [2.441, 3.736, 0.574], [6.322, 9.191, 4.891], [2.179, 0.745, 10.489], [6.156, 2.583, 1.836]], "O": [[0.565, 2.752, 9.084], [3.882, 8.235, 11.38], [6.035, 6.515, 0.216], [2.805, 3.053, 1.697], [0.371, 10.308, 1.297], [0.91, 0.265, 10.726], [7.742, 6.805, 9.762], [9.772, 9.897, 8.08], [6.054, 5.946, 3.571], [1.32, 3.405, 4.414], [8.728, 1.069, 1.249], [2.273, 10.166, 7.554], [9.946, 11.443, 5.953], [9.382, 11.253, 3.412], [8.05, 1.489, 4.909], [5.094, 1.888, 1.333], [9.466, 7.054, 5.805], [8.202, 10.058, 1.386], [1.483, 9.241, 10.68], [3.116, 0.584, 2.621], [4.24, 5.633, 9.564], [1.756, 5.63, 5.843], [6.112, 8.975, 1.066], [8.603, 5.399, 0.196], [7.792, 9.399, 9.728], [3.021, 1.066, 11.511], [10.31, 6.975, 3.341], [9.851, 3.443, 1.033], [1.942, 4.954, 9.543], [5.417, 1.137, 5.107], [6.929, 6.394, 5.711], [6.856, 0.179, 3.002], [4.391, 0.093, 7.327], [8.206, 7.875, 0.666], [10.848, 4.977, 4.967], [10.821, 4.732, 10.353], [2.179, 8.234, 6.152], [8.329, 5.391, 4.067], [9.682, 2.087, 8.358], [3.653, 6.717, 4.536], [1.39, 0.8, 4.677], [0.035, 0.297, 7.998], [6.34, 2.707, 3.204], [1.598, 10.014, 3.303], [3.487, 10.847, 4.912], [3.34, 4.57, 11.456], [3.795, 10.181, 9.635], [5.549, 7.874, 8.856], [4.348, 7.24, 2.119], [2.909, 7.795, 9.037], [10.575, 1.91, 4.29], [7.109, 3.075, 0.99], [1.144, 5.777, 3.234], [2.631, 0.85, 9.18], [5.452, 8.552, 4.072], [0.292, 9.616, 6.436], [5.918, 10.186, 5.726], [10.389, 10.008, 10.615], [0.79, 8.125, 2.083], [3.997, 6.529, 7.074], [11.11, 5.894, 1.111], [7.638, 8.785, 4.966], [1.224, 3.457, 0.019], [7.745, 8.141, 7.498], [8.662, 2.485, 10.464], [0.224, 2.412, 6.543], [8.737, 0.296, 9.643]], "Si": [[2.992, 8.893, 10.217], [0.932, 4.958, 4.621], [0.724, 4.001, 10.074], [0.365, 10.319, 11.188], [0.099, 6.717, 2.412], [7.622, 6.598, 11.361], [8.575, 2.526, 0.574], [7.164, 8.082, 8.97], [9.74, 6.064, 4.549], [9.49, 0.768, 4.661], [5.094, 7.723, 0.786], [2.876, 6.801, 5.934], [8.277, 11.39, 2.239], [10.782, 10.683, 7.1], [3.278, 11.103, 8.39], [3.508, 1.613, 1.446], [0.513, 2.125, 4.974], [7.978, 7.61, 6.036], [4.768, 11.323, 5.775], [9.177, 10.265, 9.542], [2.375, 11.335, 3.84], [4.892, 7.1, 3.617], [6.647, 1.392, 4.095], [4.224, 6.942, 8.61], [10.127, 4.884, 0.316], [11.258, 1.899, 7.99]]}}, "run_times": ["melt and quench on the learned potential PET-MAD-S 1.6, 6 runs (100 to 103 atoms): 3,117 to 4,830 s each on 4 vCPUs (AMD EPYC, Intel Xeon).", "r²SCAN+rVV10 relaxation in VASP, 6 runs (100 to 103 atoms): 241 to 648 s each on 16 vCPUs (AMD EPYC, Intel Xeon).", "r²SCAN response to a field in VASP, 4 runs (100 to 103 atoms): 569 to 1,687 s each on 16 vCPUs (AMD EPYC, Intel Xeon).", "r²SCAN response to a field in VASP (again, by damped steps, as the Born charges had missed their sum rule), 3 runs (100 to 103 atoms): 1,011 to 1,129 s each on 16 vCPUs (Intel Xeon).", "r²SCAN+rVV10 force constants in VASP, 4 runs (100 to 103 atoms): 409 to 739 s each on 16 vCPUs (AMD EPYC, Intel Xeon).", "r²SCAN+rVV10 elastic constants in VASP, 6 runs (100 to 103 atoms): 703 to 1,034 s each on 16 vCPUs (AMD EPYC, Intel Xeon).", "HSE06 levels in VASP, 4 runs (100 to 103 atoms): 112 to 147 s each on 16 vCPUs (AMD EPYC, Intel Xeon).", "r²SCAN optical spectrum in VASP, 4 runs (100 to 103 atoms): 348 to 717 s each on 16 vCPUs (AMD EPYC, Intel Xeon)."]}